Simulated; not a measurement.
{"formula": "La2Pd4AuGe3", "space_group": "P-4m2", "property": "optical response and colour of a metal", "method": {"name": "r²SCAN", "program": "dft", "known_error": "In our tests on 21 metals, its reflectance near 633 nm missed the measured one by 4 percentage points in the median, but by 19 to 28 in copper, TiN and AuAl₂, and in an earlier test by 38 in VN."}, "notes": ["The spectrum is that of independent particles, without local fields or spin–orbit coupling. The free electrons' damping isn't calculated, but taken as 0.1 eV. The transitions between bands are smeared by 0.1 eV, and their lifetimes, which would smooth peaks and dips, are left out.", "A reflectance is a flat surface's at normal incidence, and the colour is that of its mirror reflection in daylight. They and ε are means over polarisations. The film is free-standing and has that mean ε, and the sunlight is AM1.5G. The sphere is far smaller than the wavelength, and a value for a range is a mean over photon energy.", "r²SCAN misplaces the f levels of La, so the transitions from or to them are unreliable.", "The lowest plasmon is taken as the first energy at which ε₁ rises through zero with an ε₂ under 2, or under 5 if that zero is sharp. The strongest peak of energy loss can lie far higher. Over 8 eV ε₁ often grazes zero, so the plasmon can be many eV wide, and another zero could have counted. Its energy hasn't been tested against measurement."], "values": {"unscreened_plasma_energy_of_free_electrons_eV": 4.34, "least_unscreened_plasma_energy_over_polarisations_eV": 3.28, "polarisation_of_plasmon_and_onset": "across c", "lowest_plasmon_eV": 12.45, "interband_onset_eV": null, "reflectance_percent": {"450 nm": 42, "550 nm": 47, "633 nm": 50, "650 nm": 52}, "permittivity_at_633_nm": {"ε1": -2.5, "ε2": 12}, "interband_ε2": {"0.5 eV": 75, "0.75 eV": 51, "1 eV": 29, "1.25 eV": 22, "1.5 eV": 14, "2 eV": 12, "3 eV": 8.6, "5 eV": 7.2}, "plasmonic_quality_−ε1/ε2_at_633_nm": 0.21, "colour_CIELAB": {"L*": 75, "a*": -1, "b*": 5, "C*": 5}, "sunlight_absorbed_by_an_opaque_piece_percent": 41, "daylight_through_a_10_nm_film_percent": 35, "width_of_hyperbolic_range_eV": 0.0, "absorption_of_a_small_sphere_in_water_um2_per_um3": {"400 to 700 nm": 23, "700 to 1350 nm": 6.7}, "mean_interband_ε2_from_800_to_2500_nm": 35}, "structure": {"cell": {"a": 4.39, "c": 10.323}, "sites": [["La", "2g", 0, 0.5, 0.2557], ["Pd", "1a", 0, 0, 0], ["Pd", "1b", 0.5, 0.5, 0], ["Pd", "2g", 0, 0.5, 0.6435], ["Au", "1c", 0.5, 0.5, 0.5], ["Ge", "1d", 0, 0, 0.5], ["Ge", "2g", 0, 0.5, 0.8788]], "relaxed_in": "r²SCAN", "starting_structure": "a calculated one from the Alexandria database"}, "ground_state": {"method": "r²SCAN", "program": "dft", "energy_above_hull_meV_per_atom": 42, "magnetic_order": "none"}, "notes_on_the_results": {"notes": ["The free electrons' plasma energy is 4.34 eV (4.8 across c and 3.3 along c). The plasmon is given for light polarised across c, where the crystal conducts best. That polarisation's ε₁ first rises through zero at 2.97 eV, but with an ε₂ of 7.9 that is too damped to count as a plasmon. The lowest zero that is sharp, or has little loss, is the plasmon at 12.45 eV.", "For light polarised across c, the ε₂ of the transitions between bands is already over 1 at 0.3 eV, the lowest energy that is looked at, so no onset is given. A clear window, in which it stays under 1 just above the plasmon, is looked for only where the plasmon lies under 5 eV.", "At 633 nm, depending on the polarisation, it reflects 52% across c and 46% along c, a contrast of 6 points.", "The absorption of a small sphere of it in water has no strong, clear peak between 0.5 and 5 eV, but rises to 57 μm² per μm³ by 5 eV. The sphere's plasmon needs ε₁ near −3.5 and a small ε₂.", "From 2.12 eV to 2.97 eV, ε₁ is negative for one polarisation and positive for another, and that is the widest of several such stretches. But to count as hyperbolic it has to be larger in size than ε₂ in both, and no such range is 0.05 eV wide. Within that stretch it comes nearest at 2.75 eV, where ε is −2.0 + 8.7i across c and 2.0 + 9.1i along c."]}, "run_times": {"this_property": ["r²SCAN single point with independent-particle optics (10 atoms, 294 k-points, 147-point k-mesh for the optics, 183 bands, k·p interpolation between the k-points): 1.8 min on 4 vCPUs (AMD EPYC)."]}}